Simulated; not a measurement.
{"formula": "BiCoSnO5", "space_group": "C2/c", "property": "altermagnetism and spin splitting", "method": {"name": "r²SCAN+U (U = 2.3 eV on Co)", "program": "dft", "known_error": "Its classing of a given order agreed with a second analysis for all 137 antiferromagnets in our tests, so it is as sure as the calculated order and structure."}, "notes": ["These values belong to the calculated collinear order, which may well not be the real one, and another order would have others.", "In the calculated order, spins are opposed in half of the Co–Co pairs at 4.14 Å and in half at 4.94 Å. The real crystal's pattern can be another.", "The values leave out spin–orbit coupling.", "The remaining notes are on the crystal's structure and ground state.", "In our tests on oxides, the gap in r²SCAN with a U missed measured ones by 0.5 eV on average, and was about as often too wide as too narrow.", "r²SCAN+U can choose the wrong magnetic order, or give one to a crystal that really has none."], "structure": {"cell": {"a": 6.702, "b": 9.389, "c": 7.379, "beta": 113.16}, "sites": [["Bi", "4e", 0, 0.3247, 0.25], ["Co", "4e", 0, 0.6745, 0.25], ["Sn", "4a", 0, 0, 0], ["O", "4e", 0, 0.0862, 0.25], ["O", "8f", 0.1069, 0.2059, 0.6051], ["O", "8f", 0.1794, 0.4519, 0.931]], "relaxed_in": "r²SCAN+U (U = 2.3 eV on Co)", "starting_structure": "a calculated one from the Alexandria database"}, "values": {"is_altermagnet": false, "largest_spin_moment_within_a_sphere_μB": 2.83}, "ground_state": {"method": "r²SCAN+U", "program": "dft", "energy_above_hull_meV_per_atom": 133, "magnetic_order": "antiferromagnetic"}, "notes_on_the_results": {"notes": ["It isn't an altermagnet, since a translation takes one spin's atoms to the other's, which makes the two spins' bands the same at every k-point. None of the orders that were searched is one."]}}